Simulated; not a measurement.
{"formula": "Cs5Au4Br", "space_group": "Immm", "property": "effective masses", "method": {"name": "r²SCAN without spin–orbit coupling or phonons, as the bare bands' conductivity masses, averaged over each edge's carriers at 300 K", "program": "The DFT code and BoltzTraP2 26.3.1", "known_error": "In our tests against HSE06 with spin–orbit coupling, r²SCAN's mean masses were 8% off for the electrons of 12 semiconductors and 13% off for the holes of nine, which were mostly too light."}, "notes": ["A carrier's mass is the harmonic mean over directions.", "The distance to the next band is the least at one k-point, among the states within 0.1 eV of the edge.", "Spin–orbit coupling on its heavy atoms can change the masses markedly.", "Coordinates of k are in the reciprocal axes of the conventional cell.", "The remaining notes are on the crystal's structure and ground state.", "In an intermetallic compound, boride, carbide or silicide of a transition metal, the gap in r²SCAN can be too wide as well as too narrow."], "values": {"electron_mass_mₑ": 0.62, "electron_masses_by_direction_mₑ": {"along a": 0.48, "along b": 0.49, "along c": 1.4}, "electron_density_of_states_mass_mₑ": 1.2, "effective_density_of_conduction_states_at_300_K_per_cm3": 3.5e+19, "conduction_bottom_at": "near k = (0, 0.5, 0)", "distance_to_the_next_conduction_band_eV": 0.09, "hole_mass_mₑ": 1.1, "hole_masses_by_direction_mₑ": {"along a": 0.77, "along b": 0.82, "along c": 5.3}, "hole_density_of_states_mass_mₑ": 2.0, "effective_density_of_valence_states_at_300_K_per_cm3": 7e+19, "valence_top_at": "zone-boundary point k = (0.5, 0.5, 0.5)", "distance_to_the_next_valence_band_eV": 0.04}, "structure": {"cell": {"a": 5.145, "b": 7.282, "c": 25.798}, "sites": [["Cs", "2a", 0, 0, 0], ["Cs", "4i", 0, 0, 0.2001], ["Cs", "4i", 0, 0, 0.4001], ["Au", "4j", 0.5, 0, 0.1003], ["Au", "4j", 0.5, 0, 0.2996], ["Br", "2d", 0.5, 0, 0.5]], "relaxed_in": "r²SCAN", "starting_structure": "a calculated one from the Alexandria database"}, "ground_state": {"method": "r²SCAN", "program": "dft", "energy_above_hull_meV_per_atom": 53, "magnetic_order": "none"}, "run_times": {"this_property": ["r²SCAN single point with band energies, 2 runs (10 atoms, 25 k-points): 11 s (bands at 1 k-point) and 53 s (bands at 32 k-points) on 4 vCPUs (Intel Xeon).", "r²SCAN single point with band energies, 5 runs (10 atoms, 25 k-points): from 18 s (bands at 67 k-points) to 64 s (bands at 320 k-points) on 16 vCPUs (Intel Xeon), summing to 3.3 min.", "BoltzTraP2, band interpolation and Boltzmann transport (10 atoms, 6 bands, 465 irreducible k-points): 7 s on 4 vCPUs (AMD EPYC).", "Together these used 58 vCPU-minutes."]}}